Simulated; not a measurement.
{"formula": "Ag2HgGeTe2S2", "space_group": "C2", "property": "point defect", "of": {"defect": "Er on Hg's site"}, "method": {"name": "r²SCAN+rVV10 supercell at one k-point, searched from several starting structures in PBEsol, corrected for its size, and set against HSE06's band edges, with the 4f electrons of Er held in the core, as many as Er³⁺ has", "program": "VASP 6.6.1, with our DFT code for the band edges and the permittivity, and pydefect 0.10.1 for the correction", "known_error": "This sort of defect wasn't checked systematically, but donors' levels deeper than 0.1 eV were 0.4 eV from measured ones on average, and anion vacancies' 0.6 eV; any level at which the 4f shell of Er gains or loses an electron is missing, and so is any charge that needs one; formation energies were 0.5 eV off for Schottky and Frenkel pairs, nearly all in halides, and a like calculation of neutral oxygen vacancies was 0.8 eV off."}, "notes": ["The 4f electrons of Er are held in the core, so any band edge, level or trapping that they would bring is left out.", "Only the nearest neighbours are listed, so longer bonds may be left out.", "The remaining notes are on the crystal's structure and ground state.", "r²SCAN+rVV10 puts Cu's and Ag's filled d levels too high, so such a compound's gap is typically 0.6 to 1.1 eV too narrow, and can close.", "With spin–orbit coupling a gap in r²SCAN+rVV10 is usually too narrow, so it needn't be nearer the real one than the gap without."], "caution": "Some of these results are doubtful; see the notes after them.", "structure": {"cell": {"a": 13.286, "b": 5.929, "c": 5.912, "beta": 114.69}, "sites": [["Ag", "4c", 0.245, 0, 0.3191], ["Hg", "2a", 0, 0.4226, 0], ["Ge", "2b", 0, 0.9197, 0.5], ["Te", "4c", 0.139, 0.1829, 0.8427], ["S", "4c", 0.1063, 0.7268, 0.3582]], "relaxed_in": "r²SCAN+rVV10", "starting_structure": "a calculated one from the Open Quantum Materials Database"}, "values": {"stable_charges": null, "transition_levels": null, "formation_energy_with_fermi_level_at_valence_band_top_eV": null, "formation_energy_with_fermi_level_in_mid_gap_eV": null}, "ground_state": {"method": "r²SCAN+rVV10", "program": "our DFT code", "energy_above_hull_meV_per_atom": 47, "magnetic_order": "none"}, "notes_on_the_results": {"notes": ["Charges from +1 to −1 were calculated, in a supercell of 48 atoms whose images lie 11.2 Å apart. There, at one mean-value k-point, away from Γ, VASP relaxed 13 defect structures with PBEsol, and then, with r²SCAN+rVV10, the best at each charge that the defect held. A relaxation stops, often at its first step in the second functional, once it is predicted to gain under 4 meV more in the first or 8 meV in the second, and that gain is counted. One that runs out of steps may have up to 50 meV left. The size correction (after Kumagai and Oba) uses a static permittivity of 12.4 to 16.5 by axis, from our DFT code's perturbation theory with r²SCAN. That functional gives this crystal a direct gap of only 0.45 eV, so the permittivity is a rough one, from a coarse k-mesh that avoids the points of high symmetry.", "The band edges are HSE06's, by our DFT code, 0.9 eV apart. Aligned by the mean electrostatic potential, HSE06's valence-band top lies 0.31 eV below r²SCAN+rVV10's, and its conduction-band bottom 0.15 eV above r²SCAN+rVV10's, whose gap is 0.40 eV with the supercell's settings. These values leave out spin–orbit coupling, which narrows the ground state's gap by 0.11 eV. Unless it is said below, a deep level stays put while those edges move, so its depth changes by that edge's shift.", "The defect's levels aren't settled, since at a charge of −1 the whole cell rearranged. Started from the same rearrangement, the perfect supercell gains nothing that matters in PBEsol, so the rearrangement is the defect's own, and reaches too far for this cell.", "The study goes on without counting those runs of the defect, so none of the numbers below is settled. That leaves no calculated state at a charge of −1, though one there may be stable. It may lie far lower, so any formation energy below may be far too high, and any charge beyond those that were calculated is a guess. As the Fermi level rises through the gap, the defect's charge goes from +1 to 0. (+1/0) is shallow: no deeper state of its electron was found, and a hydrogen-like model with a calculated band mass of 0.13 free-electron masses binds it by under 0.01 eV.", "At a charge of +1, it has 2 S at 2.58 to 2.61 Å and 2 Te at 2.98 to 3.16 Å, where Hg had 2 S at 2.69 Å and 2 Te at 2.78 Å, and lies 1.2 Å off the site, and one Te atom has moved 0.8 Å towards the defect's site.", "Formation energy, not settled: 1.64 eV with the Fermi level in mid-gap (1.21 eV at the valence-band top and 2.06 eV at the conduction-band bottom), under the conditions of growth that favour the defect most, with chemical potentials, counted from the elements at 0 K, of −5.18 eV for Er and −0.21 eV for Hg, in equilibrium with solid GeS₂ from the Materials Project, solid HgTe from the Materials Project, solid Er₂S₃ from the Materials Project, solid GeTe from Alexandria and solid Hg₂GeTe₄ (structure by analogy). These energies put the crystal 47 meV per atom above its competing phases of other formulas, so it is taken as level with them, which narrows the chemical potentials' range or fixes them.", "These further numbers aren't settled. A state at a charge of −1 isn't counted, since the whole cell rearranged. If it is counted, then by r²SCAN+rVV10's own states, at +1, 0 and −1, the uncounted state at a charge of −1 misses being stable by 0.41 eV."]}, "run_times": {"this_property": ["Our DFT code, r²SCAN single point, 2 runs (8 atoms): 6 s (48 k-points) and 11 s (200 k-points) on 4 vCPUs.", "Our DFT code, r²SCAN single point with band energies, 4 runs (8 atoms): from 11 s (120 k-points, bands at 10 k-points) to 35 s (120 k-points, bands at 179 k-points) on 4 vCPUs (Intel Xeon), summing to 83 s.", "Our DFT code, HSE06 single point with band energies (8 atoms, 75 k-points, bands at 3 k-points): 81 s on 16 vCPUs (AMD EPYC).", "Our DFT code, HSE06 single point (8 atoms, 75 k-points): 70 s on 16 vCPUs (AMD EPYC).", "Our DFT code, r²SCAN DFPT permittivity and Born charges with their ground state (8 atoms, 42 k-points): 4.3 min on 4 vCPUs (Intel Xeon 6975P-C).", "Our DFT code, r²SCAN DFPT Γ-point phonons with their ground state (8 atoms, 42 k-points): 33 min on 4 vCPUs (Intel Xeon 6975P-C).", "pydefect, finite-size charge corrections, 15 runs: 2 to 4 s each on 4 vCPUs (AMD EPYC), summing to 42 s.", "Its runs, timed or not, include those on the perfect crystal, and any on an element, but not those behind its hull of competing phases."]}}